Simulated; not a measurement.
{"material": "amorphous SiO₂/largely crystalline HfO₂ with an oxide layer of 50% B and 50% Ra", "family": "dipole layers between amorphous silica and largely crystalline hafnia", "design": {"dopant": "Ra", "codopant": "B", "share": 50}, "added_cations_1e14_per_cm2": {"B": 3.63, "Ra": 3.63}, "method": "Learned potentials made this structure. NEP89 quenched the two films, and PET-MAD relaxed them, and then, with every mass set to 25 u, melted the middle of the stack at 5000 K, held it at 3200 K for 4.5 ps, cooled it to 1400 K in 9 ps and then to 100 K, and relaxed it. r²SCAN at 500 eV (PAW, Γ point, dipole correction) then relaxed it for up to 12 steps, towards 0.12 eV/Å. Atoms tagged 0 stayed where the potentials put them, and those tagged 2 moved as one body. The undoped stacks' and crystalline oxides' values were calculated beforehand in the DFT code, with the same PAW files. A threshold shift is the vacuum step of a blank, which is the same stack with a layer of HfO₂, less this stack's.", "check_against_measurements": "This method missed its check: for six elements, differences between mean shifts were 0.32 V off, where 0.25 was allowed and predicting no change gives 0.44. That supports a large change's direction, and not its size. The other quantities are unchecked. No measured shift was compared for B. No measured shift was compared for Ra.", "limits": "There is no silicon channel, gate metal or fixed charge, and the layer was put at the interface by hand. The potentials have no explicit long-range electrostatics. PET-MAD's energies favour large dipoles more than r²SCAN's do, so it probably exaggerates differences between layers. The slab's free faces can set its gap. The melt's height is fixed by an assumed volume for each oxide, which the added thickness mostly repeats.", "note": "This is one small glass. Its step scatters from glass to glass by 0.6 to 1.2 V, depending on the layer, so only the mean of many is a prediction. A state's shares are as the DFT code divides it among the atoms, and another division would give other shares.", "zero_of_the_shifts": "The blank only adds HfO₂ to HfO₂, which should shift nothing, yet its vacuum step lies 0.26 ± 0.05 V from that of the stack with no layer, for an unknown cause. So the zero of these shifts is unsure by about that much, and those from the blank were mostly more negative than the measured ones.", "threshold_shift_of_all_cells_V": {"mean": -0.933, "standard_error": 0.08, "cells": 128, "mean_from_the_stack_with_no_layer": -0.669}, "r2SCAN": {"vacuum_step_hafnia_less_silica_eV": -1.928, "slab_gap_eV": 3.719, "highest_filled_state_shares": {"Si": 0.04, "O": 0.91, "Hf": 0.0, "B": 0.0, "Ra": 0.04}, "lowest_empty_state_shares": {"Si": 0.0, "O": 0.45, "Hf": 0.54, "B": 0.0, "Ra": 0.0}, "threshold_shift_V": -0.004, "largest_force_left_eV_per_angstrom": 0.091, "dopants": {"B": {"effective_coordination_number": 3.13, "oxygen_bond_angstrom": 1.396, "share_of_its_oxygens_on_Si": 0.58, "share_of_its_oxygens_on_Hf": 0.25}, "Ra": {"effective_coordination_number": 6.46, "oxygen_bond_angstrom": 2.818, "share_of_its_oxygens_on_Si": 0.32, "share_of_its_oxygens_on_Hf": 0.6}}, "Si_O_Si_bridges": 43, "oxygens_on_one_Si": 10, "O_O_bonds": 0}, "structure_from_the_learned_potentials": {"cell_angstrom": [10.5, 10.5, 29.0], "elements": "Si O O O O Si Si O O O Si O Si O O Si Si O Si Si O O O O O O O Si O O Si O O O O O O O Si O Si Si O O Si O Si O O O O Si O O O O Si O O O Si O O Si O O Si O O Si Si Si O Hf Hf O O O O O O O O Hf O Hf O O O O O Hf O Hf O Hf O O O O O Hf Hf O O Hf Hf O O O O O Hf Hf O O O O Hf Hf O O O O Hf Hf O O O O Hf Hf O O Hf Hf O Hf Hf O O O Hf O B O B B O O O B O O O Ra Ra O O O Ra Ra", "tags": "000001011011011100101010101100101100001101100101011011011110000110100100221222121111112221212121122121112212111222111122122112111222222112212211111111111111111111", "positions_angstrom": [[2.89, 8.423, 5.728], [7.888, 6.806, 6.076], [8.286, 2.009, 7.054], [9.665, 8.575, 5.58], [4.387, 8.602, 5.152], [7.633, 5.407, 11.94], [6.776, 9.222, 8.609], [4.131, 3.261, 9.833], [1.628, 6.772, 12.178], [8.072, 8.752, 7.745], [8.841, 8.093, 12.523], [8.263, 4.597, 10.736], [1.938, 3.24, 6.795], [7.226, 10.429, 9.611], [6.364, 6.162, 11.324], [9.438, 4.94, 9.653], [1.843, 8.073, 8.269], [3.144, 2.26, 6.315], [6.143, 4.87, 14.318], [1.388, 6.0, 6.269], [5.077, 0.078, 11.175], [4.971, 0.527, 5.562], [10.218, 8.514, 11.726], [1.742, 9.541, 5.37], [10.484, 5.867, 10.475], [8.966, 5.626, 8.264], [7.435, 8.53, 11.786], [6.149, 7.738, 11.122], [0.643, 9.047, 7.728], [0.4, 2.81, 6.49], [10.477, 2.02, 9.993], [2.182, 4.626, 6.032], [2.333, 9.186, 12.283], [4.715, 8.041, 11.8], [7.006, 9.18, 5.317], [5.868, 2.868, 6.007], [1.496, 6.551, 7.801], [10.315, 5.756, 5.972], [1.308, 8.198, 11.444], [6.152, 8.068, 9.558], [8.16, 8.385, 6.151], [6.583, 0.735, 10.846], [7.114, 4.362, 13.118], [10.125, 0.452, 6.1], [8.85, 5.644, 6.641], [1.591, 2.12, 10.452], [0.329, 9.528, 6.19], [8.839, 8.683, 14.021], [4.987, 1.571, 8.066], [9.597, 1.484, 11.183], [1.815, 8.219, 9.892], [9.874, 1.693, 7.072], [8.668, 6.456, 12.645], [10.089, 3.519, 9.444], [2.157, 7.042, 5.292], [3.548, 7.733, 14.158], [3.772, 8.761, 12.881], [6.398, 2.246, 10.415], [7.014, 5.643, 15.459], [5.635, 9.435, 7.482], [4.702, 1.822, 6.474], [6.578, 3.609, 8.368], [3.113, 8.473, 7.345], [1.041, 5.332, 11.628], [0.484, 4.514, 12.875], [1.97, 3.516, 8.38], [2.508, 3.35, 9.881], [10.328, 1.296, 8.556], [8.047, 4.34, 6.176], [5.48, 2.703, 9.154], [7.188, 3.207, 6.898], [5.518, 9.542, 5.869], [3.521, 2.17, 22.02], [0.02, 0.7, 23.413], [1.857, 9.722, 17.053], [7.016, 2.17, 22.025], [5.266, 4.658, 23.79], [5.272, 7.099, 23.841], [2.853, 3.477, 15.764], [5.272, 9.907, 23.786], [0.797, 0.463, 18.272], [7.469, 2.828, 17.806], [8.737, 8.536, 20.195], [3.377, 8.193, 19.535], [5.237, 6.105, 13.728], [0.208, 4.301, 19.635], [0.018, 4.698, 21.833], [0.015, 7.421, 22.028], [0.026, 9.949, 21.829], [3.314, 10.165, 18.899], [1.773, 9.904, 23.784], [8.687, 7.189, 18.589], [3.518, 4.699, 21.834], [3.458, 4.381, 19.108], [0.019, 2.173, 22.027], [7.04, 3.933, 19.425], [0.628, 9.148, 15.581], [3.519, 7.419, 22.03], [8.767, 4.658, 23.788], [5.167, 3.356, 20.105], [7.023, 7.417, 22.022], [1.678, 2.472, 17.079], [9.218, 9.022, 15.943], [1.539, 8.592, 20.2], [1.773, 1.846, 23.836], [3.522, 0.7, 23.411], [3.992, 1.168, 19.902], [8.765, 7.102, 23.848], [3.346, 2.277, 18.449], [8.377, 0.271, 16.241], [8.803, 3.561, 20.21], [3.525, 9.944, 21.829], [7.019, 5.951, 23.417], [8.767, 3.288, 22.315], [1.777, 4.5, 17.993], [5.302, 8.676, 20.168], [10.19, 6.064, 19.0], [8.733, 0.494, 19.243], [7.018, 0.702, 23.416], [8.768, 8.538, 22.313], [5.799, 0.843, 19.257], [1.766, 4.654, 23.789], [8.773, 9.91, 23.781], [2.898, 8.079, 17.555], [9.096, 1.678, 17.541], [1.768, 8.535, 22.312], [10.475, 2.838, 18.367], [2.73, 0.755, 16.288], [3.922, 6.286, 19.314], [5.267, 1.851, 23.843], [5.268, 3.29, 22.315], [5.272, 8.536, 22.314], [1.763, 7.096, 23.842], [7.019, 9.947, 21.832], [0.014, 5.95, 23.418], [6.998, 9.818, 19.648], [0.027, 1.999, 16.033], [1.77, 3.288, 22.313], [3.516, 5.949, 23.42], [10.077, 8.674, 17.943], [8.767, 1.85, 23.842], [7.02, 4.695, 21.834], [10.39, 9.795, 19.636], [1.934, 3.489, 20.299], [4.102, 6.49, 14.366], [5.161, 3.795, 15.001], [5.446, 0.11, 12.501], [8.368, 5.692, 15.807], [7.221, 5.771, 18.76], [4.512, 4.44, 17.273], [6.728, 0.675, 12.558], [3.976, 4.301, 15.942], [8.727, 6.938, 16.43], [4.666, 10.044, 13.478], [9.205, 4.718, 15.582], [9.584, 2.374, 13.544], [0.959, 5.932, 15.359], [7.243, 8.716, 18.011], [2.264, 4.63, 10.83], [3.626, 5.733, 15.393], [5.331, 1.393, 16.316], [5.384, 7.04, 17.139]]}, "structure_after_r2SCAN": {"cell_angstrom": [10.5, 10.5, 29.0], "elements": "Si O O O O Si Si O O O Si O Si O O Si Si O Si Si O O O O O O O Si O O Si O O O O O O O Si O Si Si O O Si O Si O O O O Si O O O O Si O O O Si O O Si O O Si O O Si Si Si O Hf Hf O O O O O O O O Hf O Hf O O O O O Hf O Hf O Hf O O O O O Hf Hf O O Hf Hf O O O O O Hf Hf O O O O Hf Hf O O O O Hf Hf O O O O Hf Hf O O Hf Hf O Hf Hf O O O Hf O B O B B O O O B O O O Ra Ra O O O Ra Ra", "tags": "000001011011011100101010101100101100001101100101011011011110000110100100221222121111112221212121122121112212111222111122122112111222222112212211111111111111111111", "positions_angstrom": [[2.89, 8.423, 5.728], [7.888, 6.806, 6.076], [8.286, 2.009, 7.054], [9.665, 8.575, 5.58], [4.387, 8.602, 5.152], [7.635, 5.402, 11.897], [6.776, 9.222, 8.609], [4.128, 3.256, 9.829], [1.622, 6.786, 12.16], [8.072, 8.752, 7.745], [8.813, 8.096, 12.498], [8.271, 4.589, 10.703], [1.938, 3.24, 6.795], [7.247, 10.43, 9.593], [6.356, 6.142, 11.28], [9.454, 4.938, 9.641], [1.843, 8.073, 8.269], [3.144, 2.26, 6.315], [6.185, 4.885, 14.285], [1.388, 6.0, 6.269], [5.106, 0.075, 11.14], [4.971, 0.527, 5.562], [10.21, 8.534, 11.739], [1.742, 9.541, 5.37], [10.49, 5.886, 10.443], [8.966, 5.626, 8.264], [7.414, 8.522, 11.743], [6.134, 7.716, 11.088], [0.643, 9.047, 7.728], [0.4, 2.81, 6.49], [10.472, 2.02, 9.992], [2.182, 4.626, 6.032], [2.335, 9.206, 12.27], [4.698, 8.029, 11.754], [7.006, 9.18, 5.317], [5.868, 2.868, 6.007], [1.496, 6.551, 7.801], [10.315, 5.756, 5.972], [1.3, 8.217, 11.44], [6.146, 8.056, 9.529], [8.16, 8.385, 6.151], [6.616, 0.741, 10.828], [7.135, 4.363, 13.078], [10.125, 0.452, 6.1], [8.85, 5.644, 6.641], [1.584, 2.118, 10.449], [0.329, 9.528, 6.19], [8.767, 8.654, 14.002], [4.987, 1.571, 8.066], [9.547, 1.481, 11.143], [1.81, 8.23, 9.889], [9.874, 1.693, 7.072], [8.662, 6.462, 12.589], [10.118, 3.526, 9.436], [2.157, 7.042, 5.292], [3.573, 7.746, 14.12], [3.781, 8.77, 12.843], [6.391, 2.248, 10.41], [7.075, 5.558, 15.464], [5.635, 9.435, 7.482], [4.702, 1.822, 6.474], [6.578, 3.609, 8.368], [3.113, 8.473, 7.345], [1.047, 5.346, 11.59], [0.487, 4.521, 12.817], [1.97, 3.516, 8.38], [2.503, 3.345, 9.88], [10.328, 1.296, 8.556], [8.047, 4.34, 6.176], [5.476, 2.706, 9.152], [7.188, 3.207, 6.898], [5.518, 9.542, 5.869], [3.567, 2.204, 21.929], [0.066, 0.734, 23.322], [1.848, 9.714, 16.955], [7.062, 2.204, 21.934], [5.311, 4.691, 23.699], [5.317, 7.133, 23.75], [2.876, 3.474, 15.673], [5.318, 9.941, 23.695], [0.827, 0.454, 18.207], [7.515, 2.848, 17.706], [8.769, 8.536, 20.116], [3.412, 8.219, 19.432], [5.345, 6.192, 13.745], [0.262, 4.299, 19.532], [0.063, 4.732, 21.742], [0.061, 7.455, 21.937], [0.071, 9.983, 21.738], [3.333, 10.2, 18.834], [1.819, 9.938, 23.693], [8.749, 7.163, 18.518], [3.564, 4.733, 21.743], [3.49, 4.408, 18.972], [0.064, 2.207, 21.936], [7.091, 3.93, 19.323], [0.606, 9.098, 15.506], [3.564, 7.453, 21.939], [8.812, 4.692, 23.697], [5.21, 3.37, 20.013], [7.069, 7.451, 21.93], [1.698, 2.468, 16.963], [9.2, 9.002, 15.909], [1.584, 8.611, 20.118], [1.818, 1.88, 23.745], [3.567, 0.734, 23.32], [4.042, 1.205, 19.789], [8.81, 7.136, 23.757], [3.377, 2.293, 18.341], [8.392, 0.277, 16.162], [8.844, 3.576, 20.126], [3.57, 9.978, 21.738], [7.065, 5.985, 23.326], [8.813, 3.322, 22.224], [1.789, 4.524, 17.918], [5.348, 8.692, 20.064], [10.251, 6.101, 19.023], [8.764, 0.492, 19.16], [7.063, 0.736, 23.324], [8.814, 8.571, 22.222], [5.833, 0.831, 19.114], [1.812, 4.688, 23.698], [8.818, 9.944, 23.69], [2.968, 8.132, 17.448], [9.131, 1.679, 17.451], [1.814, 8.569, 22.221], [10.523, 2.812, 18.302], [2.722, 0.739, 16.196], [3.948, 6.307, 19.215], [5.312, 1.885, 23.752], [5.313, 3.324, 22.224], [5.317, 8.57, 22.223], [1.808, 7.13, 23.751], [7.065, 9.981, 21.741], [0.06, 5.984, 23.327], [7.043, 9.817, 19.534], [0.053, 1.98, 15.956], [1.815, 3.322, 22.222], [3.561, 5.983, 23.329], [10.122, 8.67, 17.874], [8.812, 1.884, 23.751], [7.066, 4.729, 21.742], [10.421, 9.798, 19.543], [1.988, 3.507, 20.214], [4.16, 6.517, 14.324], [5.159, 3.81, 14.885], [5.482, 0.091, 12.462], [8.436, 5.629, 15.775], [7.282, 5.763, 18.683], [4.532, 4.442, 17.161], [6.769, 0.654, 12.524], [3.994, 4.313, 15.82], [8.795, 6.886, 16.381], [4.705, 10.032, 13.442], [9.281, 4.67, 15.527], [9.505, 2.433, 13.52], [0.993, 6.014, 15.139], [7.333, 8.721, 17.904], [2.273, 4.648, 10.797], [3.632, 5.718, 15.287], [5.298, 1.477, 16.276], [5.44, 7.044, 17.057]]}, "run_times": ["melt and quench of 2 cells with the learned potential PET-MAD, 64 runs (162 atoms): 3,363 to 5,382 s each on 4 vCPUs (AMD EPYC).", "r²SCAN relaxation, 128 runs (162 atoms): 277 to 1,927 s each on 16 vCPUs (AMD EPYC, Intel Xeon).", "HSE06 single point, 4 runs (162 atoms): 402 to 919 s each on 16 vCPUs (AMD EPYC, Intel Xeon)."]}